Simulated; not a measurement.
{"formula": "Na2AuH5", "space_group": "I4mm", "property": "band gap", "method": {"name": "HSE06, without phonons or spin–orbit coupling, but for the values that name the coupling", "program": "dft", "known_error": "In our tests on 150 semiconductors to which it gave 1 to 4 eV, HSE06 missed the measured gap by 0.3 eV on average, and was up to about 1 eV too narrow in ionic ones."}, "notes": ["The change that spin–orbit coupling makes to the gap is from HSE06 made self-consistent with it.", "Coordinates of k are in the reciprocal axes of the conventional cell."], "structure": {"cell": {"a": 5.056, "c": 7.77}, "sites": [["Na", "4b", 0, 0.5, 0], ["Au", "2a", 0, 0, 0.2483], ["H", "2a", 0, 0, 0.0098], ["H", "8c", 0.2275, 0.2275, 0.2684]], "relaxed_in": "r²SCAN", "starting_structure": "a calculated one from the Alexandria database"}, "values": {"band_gap_eV": 1.7, "gap_type": "indirect", "valence_top_at": "Γ", "conduction_bottom_at": "zone-boundary point k = (0.5, 0.5, 0)", "least_direct_gap_eV": 2.75, "least_direct_gap_at": "zone-boundary point k = (0.5, 0.5, 0)", "band_gap_with_spin_orbit_eV": 1.72, "least_direct_gap_with_spin_orbit_eV": 2.76}, "ground_state": {"method": "r²SCAN", "program": "dft", "energy_above_hull_meV_per_atom": 39, "band_gap_eV": 1.18, "band_gap_with_spin_orbit_eV": 1.2, "magnetic_order": "none"}, "run_times": {"this_property": ["HSE06 single point (8 atoms, 6×6×6 k-mesh): 13 s on 16 vCPUs (Intel Xeon).", "HSE06 single point with band energies (8 atoms, 75 k-points, bands at 1 k-point): 7 s on 16 vCPUs (Intel Xeon).", "HSE06+SOC single point with band energies (8 atoms, 75 k-points, bands at 1 k-point): 15 s on 16 vCPUs (AMD EPYC).", "Together these used 9.3 vCPU-minutes."]}}